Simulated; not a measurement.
{"formula": "CePaTe4", "space_group": "Imm2", "property": "orbital make-up of the electronic states", "method": {"name": "r²SCAN+rVV10, with Löwdin's projections of the states", "program": "our DFT code", "known_error": "In our tests on 61 crystals, our DFT code and VASP agreed within 0.05 eV on a centre and 1 point on a share nine times in ten, but another choice of orbitals often changes a share by 10 to 60% of itself, and typically moves a centre by 0.1 eV, or by 0.3 for an early metal's d and 0.7 for a metal's p."}, "notes": ["Our DFT code projects the states on free atoms' orbitals, made orthogonal by Löwdin's method, and our own script averages over energy, so counts and shares are approximate.", "A shell's centre is the mean energy of the middle 80% of its filled states, over all its element's atoms, and its marks are the means around their 10% and 90% points. Its count includes its share of the bonds, so a formally empty shell has one too.", "Energies are from the Fermi level, and states are counted down to −12 eV, or −17 for Ce 5d, Pa 6d, Te 5s and Te 5p. A shell may have gaps between its marks, so its centre is a mean and needn't be a level. Weight in a distant band can pull a mark far out, and the centre too.", "In reality the 5f states of Pa are much changed by spin–orbit coupling and by correlation, which are left out, so their figures are only a rough guide.", "Densities of states are of both spins, and are converged to about 5%, except beside narrow peaks and in dips. Those at the Fermi level are averaged over about 0.1 eV, so beside a steep edge they take in its tail.", "The rest of the states lies in shells that aren't named, such as most elements' outer s, or in no orbital, as between the atoms. Most metals' empty p shells aren't projected on, so their neighbours' counts and shares take in part of that weight.", "The d shells of Ce and Pa are wide enough to take in part of the neighbours' states, so their weight in the filled states and at the Fermi level can be too high.", "These states are calculated without spin–orbit coupling, which would split Ce 4f and Te 5p.", "The remaining notes are on the crystal's structure and ground state.", "Few compounds of Pa have been made, so a missing competing phase is likelier than usual.", "r²SCAN leaves the 4f electron of trivalent Ce at the Fermi level, which can make an insulator a metal. A partly filled 4f shell has several states in r²SCAN, and a calculation can end in one that is up to 0.1 eV per atom above the lowest.", "A partly filled 5f shell has several states in r²SCAN, and a calculation can end in one that is up to 0.1 eV per atom above the lowest, with another gap and another ranking of the magnetic orders. In our tests, r²SCAN's volumes for metals with moments on uranium, plutonium or americium ran from 6% too small to 15% too large.", "The ground state's moments on protactinium are the spins alone, without the orbital moments that spin–orbit coupling brings. The real moments on protactinium, and their order, may be quite different, and in many such metals they vanish.", "DFT can miss strong correlation in the 5f bands of protactinium, so the real states at the Fermi level may be quite different.", "r²SCAN+rVV10 can give a metal moments that are too large, or that the real one lacks, and can choose the wrong order."], "caution": "The crystal's structure or ground state is in some doubt; see the notes after the results.", "structure": {"cell": {"a": 4.22, "b": 6.191, "c": 14.406}, "sites": [["Ce", "2a", 0, 0, 0], ["Pa", "2a", 0, 0, 0.2736], ["Te", "2b", 0, 0.5, 0.3361], ["Te", "2b", 0, 0.5, 0.9297], ["Te", "4d", 0, 0.2514, 0.6427]], "relaxed_in": "r²SCAN+rVV10", "starting_structure": "a guess, made by putting other elements into another crystal's structure, and relaxing or resizing it with learned potentials"}, "values": {"filled_shells": {"Ce 5d": {"electrons_per_atom": 2.0, "centre_eV": null, "lower_mark_eV": null, "upper_mark_eV": -1.3}, "Ce 4f": {"electrons_per_atom": 1.2, "centre_eV": -0.61, "lower_mark_eV": -2.0, "upper_mark_eV": -0.3}, "Pa 6d": {"electrons_per_atom": 2.8, "centre_eV": null, "lower_mark_eV": null, "upper_mark_eV": -1.5}, "Pa 5f": {"electrons_per_atom": 1.8, "centre_eV": -1.32, "lower_mark_eV": -3.2, "upper_mark_eV": -0.4}, "Te 5s": {"electrons_per_atom": 1.7, "centre_eV": -11.38, "lower_mark_eV": -12.6, "upper_mark_eV": -9.2}, "Te 5p": {"electrons_per_atom": 4.2, "centre_eV": -3.05, "lower_mark_eV": -4.9, "upper_mark_eV": -1.6}}, "states_at_the_fermi_level_per_eV_per_atom": 0.24, "mean_states_per_eV_per_atom_in_ranges_from_the_fermi_level": {"−1.5 to 0 eV": 0.44, "−0.3 to 0 eV": 0.16, "0 to 0.3 eV": 0.94, "0 to 1.5 eV": 2.4}, "shares_at_the_fermi_level_percent": {"Pa 5f": 53, "Te 5p": 18, "Ce 5d": 9, "Pa 6d": 8, "Ce 4f": 7, "Te 5s": 1, "the rest": 2}, "states_at_the_fermi_level_per_eV_per_atom_of_its_element": {"Ce 5d": 0.14, "Ce 4f": 0.11, "Pa 6d": 0.12, "Pa 5f": 0.77, "Te 5s": 0.004, "Te 5p": 0.066}}, "ground_state": {"method": "r²SCAN+rVV10", "program": "our DFT code", "energy_above_hull_meV_per_atom": 0, "magnetic_order": "ferromagnetic", "kind_of_order_is_decided_in_this_method": false}, "notes_on_the_results": {"notes": ["Part of Ce 5d lies far down, among the s bands, which pull its lower mark down to −9.6 eV, and can pull its centre too, which comes out at −3.35 eV, so neither is given as a value.", "Part of Pa 6d lies far down, among the s bands, which pull its lower mark down to −11.1 eV, and can pull its centre too, which comes out at −4.01 eV, so neither is given as a value.", "Within 1.5 eV of the Fermi level the density of states, per eV and atom and averaged over about 0.1 eV, is highest (4.18) at +1.45 eV. Within 1.5 eV of the Fermi level it is lowest (0.10) at −0.90 eV.", "The remaining notes are on the crystal's structure and ground state.", "The magnetic order is undecided, since an order that lay near or below parallel spins in rougher runs has no final run on this structure."]}, "run_times": {"this_property": ["Our DFT code, r²SCAN+rVV10 single point with density of states (12 atoms, 180 k-points, 1,152-point k-mesh for the density of states, spin-polarised): 21 min on 16 vCPUs (Intel Xeon)."]}}